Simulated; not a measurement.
{"formula": "Sr2Sc2O5", "space_group": "C2/m", "property": "electronic permittivity and Born charges", "method": {"name": "HSE06 perturbation theory, with the ions held, on the structure from r²SCAN", "program": "dft", "known_error": "In our tests of HSE06 on 19 crystals without moments, the electronic permittivity was typically 2% from the measured one, and at worst 35% too low."}, "notes": ["The indices and the reflectance, at normal incidence, hold well below the gap and above the vibrations, and the polarisability is by Clausius and Mossotti's relation. A single permittivity is a mean over directions, and the single index and the reflectance follow from the mean electronic permittivity. The principal indices are listed lowest first, and the birefringence is their spread.", "Tensors have x along a and y in the plane of a and b, and a Born tensor is that of the atom at its site's listed position, with a row for each direction of the field. An element's sites are numbered in the structure's order.", "The structure's stability wasn't tested in HSE06.", "The remaining notes are on the crystal's structure and ground state.", "The gap in r²SCAN is typically 20 to 30% too narrow, by our tests."], "structure": {"cell": {"a": 11.486, "b": 4.15, "c": 6.101, "beta": 114.1}, "sites": [["Sr", "4i", 0.3861, 0, 0.6888], ["Sc", "4i", 0.1429, 0, 0.8654], ["O", "2a", 0, 0, 0], ["O", "4i", 0.1483, 0, 0.5502], ["O", "4i", 0.3387, 0, 0.0712]], "relaxed_in": "r²SCAN", "starting_structure": "a calculated one from the Alexandria database"}, "values": {"electronic_permittivity": 3.52, "refractive_index": 1.87, "principal_refractive_indices": [1.853, 1.869, 1.903], "birefringence": 0.05, "reflectance_below_the_gap": 0.093, "electronic_polarisability_Å3_per_formula_unit": 14.4, "electronic_permittivity_tensor": [[3.56, 0, -0.09], [0, 3.49, 0], [-0.09, 0, 3.49]], "born_charges_e": [{"site": "Sr", "mean": 2.45, "tensor": [[2.34, 0, 0.06], [0, 2.51, 0], [0.03, 0, 2.51]]}, {"site": "Sc", "mean": 3.44, "tensor": [[3.55, 0, -0.36], [0, 3.61, 0], [-0.35, 0, 3.16]]}, {"site": "O1", "mean": -2.48, "tensor": [[-3.31, 0, 0.61], [0, -2.09, 0], [0.64, 0, -2.05]]}, {"site": "O2", "mean": -2.31, "tensor": [[-2.07, 0, 0.39], [0, -1.94, 0], [0.34, 0, -2.91]]}, {"site": "O3", "mean": -2.34, "tensor": [[-2.15, 0, -0.4], [0, -3.14, 0], [-0.34, 0, -1.73]]}]}, "ground_state": {"method": "r²SCAN", "program": "dft", "energy_above_hull_meV_per_atom": 92, "magnetic_order": "none"}, "run_times": {"this_property": ["HSE06 single point (9 atoms, 24 k-points): 6 s on 16 vCPUs (AMD EPYC).", "HSE06 DFPT permittivity and Born charges with their ground state (9 atoms, 24 k-points, further k-points of its own for the field's response): 25 s on 16 vCPUs (AMD EPYC).", "Together these used 8.3 vCPU-minutes."]}}